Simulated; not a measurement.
{"formula": "PrFe2Ge2", "space_group": "I4/mmm", "property": "electric field gradients and quadrupole couplings", "method": {"name": "r²SCAN", "program": "our DFT code", "known_error": "In our tests on 74 crystals, none a known magnet or with a U, 83 quadrupole couplings lay typically 10% from the measured ones, but small ones can be far off, and in four salts with nearly degenerate d orbitals Fe's Mössbauer splittings were mostly 1.6 to 3 times too large."}, "notes": ["The gradients are for atoms at rest. Vzz is the tensor's principal value of largest size. A coupling is the size of eQVzz/h, for the isotope's tabulated quadrupole moment Q (Stone, IAEA, INDC(NDS)-0833, 2021).", "The gradients are those of the magnetic state, whose order, uneven filling of the orbitals or slight distortion can give a site a gradient or an asymmetry that the structure's symmetry forbids. Where it makes a site's atoms differ, the largest is given. An NQR line leaves out the hyperfine field of that order, which would split it.", "In our tests on five metals of lanthanides with 4f in the core, each relaxed in both codes, our DFT code's and VASP's gradients at atoms other than the lanthanide and Pt differed by up to a quarter, and small ones and their asymmetries by more.", "Any hyperfine field from the 4f moments of Pr is left out.", "The remaining notes are on the crystal's structure and ground state.", "Pr is calculated as trivalent, with its 4f electrons held in the core, so their moment and levels are left out. Its PAW file is pslibrary's, regenerated with an added f projector that was set by agreement with VASP.", "r²SCAN puts the magnetic metals Cr, Fe and Co too low in energy beside many of their compounds, so one that has been made can seem unstable, most of all where that element is among its competing phases.", "r²SCAN can give a metal moments that are too large, or that the real one lacks, and can choose the wrong order."], "caution": "Some of these results are doubtful; see the notes after them.", "values": {"sites": {"Pr": {"Vzz_1e21_V_per_m2": null}, "Fe": {"Vzz_1e21_V_per_m2": -0.68, "asymmetry": 0.0}, "Ge": {"Vzz_1e21_V_per_m2": 8.39, "asymmetry": 0.0, "Vzz_axis": "along c (towards a neighbouring Ge)", "isotope": "73Ge", "quadrupole_coupling_size_MHz": 39.8, "highest_NQR_line_MHz": 6.63}}}, "structure": {"cell": {"a": 4.034, "c": 10.953}, "sites": [["Pr", "2a", 0, 0, 0], ["Fe", "4d", 0, 0.5, 0.25], ["Ge", "4e", 0, 0, 0.381]], "relaxed_in": "r²SCAN", "starting_structure": "a measured one from the Crystallography Open Database"}, "ground_state": {"method": "r²SCAN", "program": "our DFT code", "energy_above_hull_meV_per_atom": 19, "magnetic_order_without_4f_moments": "ferromagnetic"}, "notes_on_the_results": {"notes": ["In 10²¹ V/m², Vzz comes out as −2.35 (asymmetry 0.00) at Pr. That isn't given as a value, since the 4f electrons are frozen as a round shell, which leaves out their own gradient.", "By Löwdin's projections, Ge's p orbital along the axis of Vzz holds 0.98 electrons, and the two across it 1.15 each on average. These counts move charge from anions to cations, so they compare only between sites with like neighbours, and to about 0.03 electron. In our tests an imbalance of under 0.2 electron followed the gradient poorly.", "At Fe, a coarser mesh of k-points may change the gradient by up to a quarter, or by 0.04 × 10²¹ V/m² where it is small."]}, "run_times": {"this_property": ["Our DFT code, r²SCAN single point with electric field gradients (5 atoms, 4,608 k-points, spin-polarised): 47 s on 16 vCPUs (Intel Xeon).", "Our DFT code, r²SCAN single point with electric field gradients (5 atoms, 2,048 k-points, spin-polarised): 49 s on 4 vCPUs (AMD EPYC).", "Our DFT code, r²SCAN single point (5 atoms, 1,152 k-points, spin-polarised): 38 s on 4 vCPUs (AMD EPYC).", "Together these used 18 vCPU-minutes."]}}